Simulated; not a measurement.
{"formula": "SrPd2Ga3", "space_group": "P6/mmm", "property": "optical response and colour of a metal", "method": {"name": "r²SCAN", "program": "dft", "known_error": "In our tests on 21 metals, its reflectance near 633 nm missed the measured one by 4 percentage points in the median, but by 19 to 28 in copper, TiN and AuAl₂, and in an earlier test by 38 in VN."}, "notes": ["The spectrum is that of independent particles, without local fields or spin–orbit coupling. The free electrons' damping isn't calculated, but taken as 0.1 eV. The transitions between bands are smeared by 0.1 eV, and their lifetimes, which would smooth peaks and dips, are left out.", "A reflectance is a flat surface's at normal incidence, and the colour is that of its mirror reflection in daylight. They and ε are means over polarisations. The film is free-standing and has that mean ε, and the sunlight is AM1.5G. The sphere is far smaller than the wavelength, and a value for a range is a mean over photon energy. The dip is the lowest clear local minimum from 390 to 750 nm, and its place is only rough.", "The lowest plasmon is taken as the first energy at which ε₁ rises through zero with an ε₂ under 2, or under 5 if that zero is sharp. The strongest peak of energy loss can lie far higher. Over 8 eV ε₁ often grazes zero, so the plasmon can be many eV wide, and another zero could have counted. Its energy hasn't been tested against measurement."], "values": {"unscreened_plasma_energy_of_free_electrons_eV": 5.75, "least_unscreened_plasma_energy_over_polarisations_eV": 5.58, "polarisation_of_plasmon_and_onset": "none, as they are those of the mean ε", "lowest_plasmon_eV": 13.01, "interband_onset_eV": null, "reflectance_percent": {"450 nm": 45, "550 nm": 53, "633 nm": 66, "650 nm": 68}, "permittivity_at_633_nm": {"ε1": -8.5, "ε2": 8.7}, "dip_in_reflectance": {"wavelength_nm": 480, "reflectance_percent": 44}, "interband_ε2": {"0.5 eV": 74, "0.75 eV": 46, "1 eV": 25, "1.25 eV": 17, "1.5 eV": 12, "2 eV": 8.1, "3 eV": 8.9, "5 eV": 6.5}, "plasmonic_quality_−ε1/ε2_at_633_nm": 0.98, "colour_CIELAB": {"L*": 79, "a*": 7, "b*": 10, "C*": 12}, "sunlight_absorbed_by_an_opaque_piece_percent": 32, "daylight_through_a_10_nm_film_percent": 44, "width_of_hyperbolic_range_eV": 0.0, "absorption_of_a_small_sphere_in_water_um2_per_um3": {"400 to 700 nm": 28, "700 to 1350 nm": 4.7}, "mean_interband_ε2_from_800_to_2500_nm": 32}, "structure": {"cell": {"a": 5.52, "c": 4.229}, "sites": [["Sr", "1a", 0, 0, 0], ["Pd", "2c", "1/3", "2/3", 0], ["Ga", "3g", 0.5, 0, 0.5]], "relaxed_in": "r²SCAN", "starting_structure": "a calculated one from the Alexandria database"}, "ground_state": {"method": "r²SCAN", "program": "dft", "energy_above_hull_meV_per_atom": 61, "magnetic_order": "none"}, "notes_on_the_results": {"notes": ["The free electrons' plasma energy is 5.75 eV (5.8 across c and 5.6 along c). The mean ε₁ first rises through zero at 3.62 eV, but with an ε₂ of 5.2 that is too damped to count as a plasmon. The lowest zero that is sharp, or has little loss, is the plasmon at 13.01 eV.", "Up to 8 eV, the mean ε₂ of the transitions between bands has local peaks of 9.2 at 2.8 eV and 8.5 at 5.3 eV. It is already over 1 at 0.3 eV, the lowest energy that is looked at, so no onset is given. A clear window, in which it stays under 1 just above the plasmon, is looked for only where the plasmon lies under 5 eV.", "At 633 nm, depending on the polarisation, it reflects 64% across c and 70% along c, a contrast of 6 points.", "Between 0.5 and 5 eV, a small sphere of it in water absorbs with its most prominent peak at 3.39 eV, where its cross-section for each volume is 63 μm² per μm³ and ε is −2.7 + 4.8i for the polarisation that absorbs most. The sphere's plasmon needs ε₁ near −3.5 and a small ε₂.", "From 3.56 eV to 3.69 eV, ε₁ is negative for one polarisation and positive for another. But to count as hyperbolic it has to be larger in size than ε₂ in both, and no such range is 0.05 eV wide. Within that stretch it comes nearest at 3.65 eV, where ε is 0.40 + 5.5i across c and −0.32 + 4.6i along c.", "The remaining notes are on the crystal's structure and ground state.", "Another structure of this formula, one from Alexandria in space group Cmcm, lies 33 meV per atom below the crystal."]}, "run_times": {"this_property": ["r²SCAN single point with independent-particle optics (6 atoms, 640 k-points, 93 bands, k·p interpolation between the k-points): 61 s on 4 vCPUs (Intel Xeon)."]}}